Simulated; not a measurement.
{"formula": "CoRuAsO6", "space_group": "P-31c", "property": "band gap and magnetic moments under pressure", "method": {"name": "r²SCAN+U (U = 2.3 eV on Co), from cells of slightly less and more volume with the shape and atoms relaxed, at 0 K", "program": "dft", "known_error": "In our tests of r²SCAN on nine mostly stiff crystals without moments, the gap's dE/d ln V was on average 1.0 eV from the measured one and its dE/dP 7 meV per GPa, though a soft crystal's error per GPa can be many times that, and those tests say nothing of a magnet's slopes."}, "notes": ["The remaining notes are on the crystal's structure and ground state.", "r²SCAN+U can choose the wrong magnetic order, or give one to a crystal that really has none."], "caution": "The crystal's structure or ground state is in some doubt; see the notes after the results.", "structure": {"cell": {"a": 4.949, "c": 8.8}, "sites": [["Co", "2b", 0, 0, 0], ["Ru", "2c", "1/3", "2/3", 0.25], ["As", "2d", "2/3", "1/3", 0.25], ["O", "12i", 0.0163, 0.3642, 0.6349]], "relaxed_in": "r²SCAN+U (U = 2.3 eV on Co)", "starting_structure": "a calculated one from the Alexandria database"}, "values": {"gap_slope_with_pressure_meV_per_GPa": -15.9, "gap_slope_with_log_volume_eV": 2.29, "least_direct_gap_slope_with_log_volume_eV": 2.39, "log_moment_slope_with_log_volume": 0.27, "hydrostatic_bulk_modulus_GPa": 145}, "ground_state": {"method": "r²SCAN+U", "program": "dft", "energy_above_hull_meV_per_atom": 32, "band_gap_eV": 0.83, "magnetic_order": "antiferromagnetic", "kind_of_order_is_decided_in_this_method": false}, "notes_on_the_results": {"notes": ["With 2% less and more volume (steps of 0.02 in ln V), and the shape and atoms relaxed, in the same magnetic order, the pressure changes by +3.05 and −2.74 GPa, which is a bulk modulus of 145 GPa. Each 1% of volume changes a by 0.18% and c by 0.64%.", "The r²SCAN+U gap changes by −48 meV when squeezed and by +44 meV when stretched, so dE/d ln V is 2.29 eV and dE/dP is −15.9 meV per GPa.", "The least direct gap changes by −48 meV when squeezed and by +47 meV when stretched, so its dE/d ln V is 2.39 eV and its dE/dP is −16.5 meV per GPa.", "The integral of the spin density's size, which is 0.62 μB per atom, changes by −0.57% when squeezed and by +0.52% when stretched, so d ln m/d ln V is 0.27.", "The remaining notes are on the crystal's structure and ground state.", "The magnetic order is undecided, since the states that were compared may fill their orbitals differently.", "In its magnetic order, a distortion strains the crystal by up to 0.2%, which is averaged out in the structure that is given.", "The crystal has moments on Ru, which has no U, and in our tests on such compounds the gap in r²SCAN+U was typically a third of HSE06's.", "The ground state leaves out spin–orbit coupling, which is strong on Ru, and can change or remove the moments, and with them the order and any gap."]}, "run_times": {"this_property": ["r²SCAN+U relaxation in a fixed cell, 7 runs (36 atoms, 108 k-points, spin-polarised): from 54 s (1 step) to 3.6 min (5 steps) on 16 vCPUs, summing to 14 min.", "r²SCAN+U single point with band energies, 3 runs (36 atoms, 108 k-points, bands at 58 k-points, spin-polarised): 51 to 56 s each on 16 vCPUs (AMD EPYC), summing to 2.7 min.", "Together these used 4.4 vCPU-hours."]}}